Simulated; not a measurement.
{"formula": "Zr4Co3Ir", "space_group": "Pmmm", "property": "Mössbauer parameters", "of": {"nucleus": "193Ir"}, "method": {"name": "r²SCAN", "program": "dft", "known_error": "These runs use the DFT code's usual PAW data, as the ground state did."}, "notes": ["The hyperfine field rests on the calculated magnetic order, leaves out its orbital and dipolar parts, which can be as large, and isn't given as a value. It has hardly been tested at this nucleus, and may be several times off.", "Spin–orbit coupling is left out, which can move the gradients at and beside Ir. In our tests it moved some heavy elements' by next to nothing, and Bi's in Bi₂Se₃ by over half.", "The gradients are those of the magnetic state, whose order, uneven filling of the orbitals or slight distortion can give a site a gradient or an asymmetry that the structure's symmetry forbids.", "The remaining notes are on the crystal's structure and ground state.", "r²SCAN can give a metal moments that are too large, or that the real one lacks, and can choose the wrong order."], "values": {"sites": {"Ir": {"isomer_shift_mm_per_s": 1.98, "quadrupole_splitting_mm_per_s": 2.4, "Vzz_1e21_V_per_m2": 15.3, "asymmetry": 0.28, "Vzz_axis": "along a", "contact_hyperfine_field_T": null}}}, "structure": {"cell": {"a": 3.244, "b": 4.567, "c": 9.14}, "sites": [["Zr", "1a", 0, 0, 0], ["Zr", "1c", 0, 0, 0.5], ["Zr", "2r", 0, 0.5, 0.2443], ["Co", "1f", 0.5, 0.5, 0], ["Co", "2s", 0.5, 0, 0.2491], ["Ir", "1h", 0.5, 0.5, 0.5]], "relaxed_in": "r²SCAN", "starting_structure": "a calculated one from the Alexandria database"}, "ground_state": {"method": "r²SCAN", "program": "dft", "energy_above_hull_meV_per_atom": 0, "magnetic_order": "ferromagnetic"}, "notes_on_the_results": {"notes": ["The parameters are for atoms at rest. Velocities are for the γ ray of 73 keV. The splitting has the sign of eQVzz, for the ground level's tabulated quadrupole moment Q of +751 mb (Stone, IAEA, INDC(NDS)-0833, 2021).", "At Ir the calculation gives a contact hyperfine field of +92.3 T, counted as positive along the crystal's net spin moment.", "By Löwdin's projections in the DFT code, Ir's d orbitals hold 7.98 electrons, and dxy + dx²−y² − (dxz + dyz)/2 − dz² is −0.03, with z along the axis of Vzz. These counts move charge from anions to cations, so they compare only between sites with like neighbours, and to about 0.03 electron. A positive imbalance makes Vzz more positive, but uneven p orbitals, which aren't counted, often outweigh it.", "The isomer shift is against Ir metal, from the density at the nucleus by a straight line that is fitted to the measured shifts of 7 sites. So few sites make the known error itself unsure, and five of them are complex ions, which we calculated in salts of our own choice."]}, "run_times": {"this_property": ["r²SCAN single point with electric field gradients (8 atoms, 2,808 k-points, spin-polarised): 92 s on 16 vCPUs (Intel Xeon).", "r²SCAN single point with electric field gradients on a coarser k-mesh as a check (8 atoms, 1,300 k-points, spin-polarised): 65 s on 16 vCPUs (Intel Xeon).", "r²SCAN single point (8 atoms, 640 k-points, spin-polarised): 49 s on 16 vCPUs (AMD EPYC).", "Together these used 55 vCPU-minutes."]}}